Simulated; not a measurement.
{"material": "amorphous Si₃N₄", "defect": "I in place of N", "method": "These results are calculated by density functional theory, in the hybrid HSE06 unless a key names another functional. The film is modelled by 6 periodic cells, with no surface, which were chosen from 32 for a low energy, a wide gap and few dangling bonds. First learned NEP potentials quenched them from the melt at about 20 K/ps and a chosen density, with springs against gas molecules, and the learned PET-MAD-S 1.6 annealed those. r²SCAN then aged each by keeping whichever of over 100 local disturbances lowered it, and r²SCAN+rVV10 relaxed it to zero stress. Plain r²SCAN then relaxed its atoms once more. Each site is a random N atom of a cell. The film only relaxes about the defect, and isn't melted or annealed with it, so an impurity that was there during growth may be bonded otherwise. Our plane-wave PAW DFT code relaxed each charge at fixed volume and spin, first in r²SCAN (500 eV) from distorted starts and from the neighbouring charges' structures, and then in HSE06 (450 eV) from the best of those, at Γ. Spin–orbit coupling and zero-point motion are left out. Charged cells have Kumagai and Oba's correction, and vertical levels that of Gake et al., both in our own code, with the film's dielectric constants from perturbation theory in r²SCAN, at Γ in one to three of its cells.", "known_error": "In our tests, mostly on vacancies, H and main-group guests in oxides and nitrides, a site's thermodynamic level in HSE06 moved by 0.05 eV in VASP at the same structures (root mean square), by 0.2 in a cell four times as large, and by 0.2 with 60% more starts, which moved a mean of six sites by 0.1. Most hardly moved, and a few by 1 eV or more. Those starts moved HSE06's vertical levels by 0.4 eV, and formation energies in both HSE06 and r²SCAN by 0.2, apart from two sites in Si₃N₄. Where we compared them, HSE06's gaps of such cells lay from about 1.5 eV under measured ones (SiO₂ and AlN) to about 1 over (Nb₂O₅), so whether a level near an edge is in a real film's gap isn't settled.", "check_against_measurements": "We found no measured level of an identified defect in an amorphous nitride. In HSE06, eleven vertical levels in amorphous oxides were 0.9 eV from measured absorption, photoemission and detrapping energies (root mean square), which misses our bar of 0.6, though an absorption also has the attraction that these leave out. The error in a change was 1.2 eV, against 2.1 for predicting none. HSE06's thermodynamic levels in two silicate glasses failed against redox potentials in melts: under 80% of pairs were in order, and changes were worse than predicting none. A melt compensates each charge and these cells don't, and the errors follow the defect's charge, by about 1 eV for each unit.", "warnings": ["Some of these results are doubtful; see the notes after them."], "definitions": "A level is the Fermi level at which two relaxed charges are equal in energy, whatever barrier lies between them. A vertical level keeps the atoms of its first charge, and has no attraction between electron and hole. Each method's edges are its own highest filled and lowest empty levels of the same cell with nothing added. They can be tail states, and they and the film's own traps can lie on the miscoordinated atoms that a fast quench leaves. U is the level at which a charge gains an electron less that at which it loses one. It is given only at sites where every carrier is on or beside the defect, so its mean needn't be the difference of the mean levels. A carrier counts as spread if under about half of it lies in a sphere of 15 atoms' volume. So small a cell can't hold a shallow, hydrogen-like state. A state with no unpaired electron is spin-restricted. Each method has its own state of each charge, which is the lowest that it found, except that one with a spread carrier has to be 0.7 eV lower to count, and one with a carrier trapped elsewhere 0.5 eV. Charges that weren't tried can be lower, as the film itself can trap further carriers. A bond is any contact within 0.45 Å of the covalent radii's sum that no third atom bridges at over 80°. Formation energies have the Fermi level at the method's own valence edge, and exchange atoms with solid I₂ and N₂ molecules. They leave out what the glass itself gained, where undoing the defect shows a gain.", "charges_tried": ["+2", "+1", "0", "−1"], "sites": 6, "levels": [{"charges": "+2/+1", "above_valence_edge_in_hse06_ev": {"mean": 1.73, "standard_deviation": 0.79, "sites": 6}, "below_conduction_edge_in_hse06_ev": {"mean": 2.48, "standard_deviation": 0.76, "sites": 6}, "above_valence_edge_by_site_in_hse06_ev": [1.27, 1.98, 1.74, 2.46, 2.5, 0.42], "above_valence_edge_where_all_carriers_are_on_or_beside_the_defect_in_hse06_ev": {"mean": 2.12, "standard_deviation": 0.53, "sites": 2}, "above_valence_edge_in_r2scan_ev": {"mean": 1.02, "standard_deviation": 0.81, "sites": 6}, "notes_on_hse06": ["At 4 of the 6 sites a carrier lies mainly on the film's atoms beyond the defect's first neighbours at charge +1, in a trap that the film has anyway or that the defect made.", "At 1 of the 6 sites the spin changes on the atoms beside the I, and hardly on the I itself."]}, {"charges": "+1/0", "above_valence_edge_in_hse06_ev": {"mean": 1.22, "standard_deviation": 0.37, "sites": 6}, "below_conduction_edge_in_hse06_ev": {"mean": 2.99, "standard_deviation": 0.31, "sites": 6}, "above_valence_edge_by_site_in_hse06_ev": [1.18, 1.84, 0.95, 1.43, 0.79, 1.15], "above_valence_edge_where_all_carriers_are_on_or_beside_the_defect_in_hse06_ev": {"mean": 0.87, "standard_deviation": 0.11, "sites": 2}, "above_valence_edge_in_r2scan_ev": {"mean": 0.64, "standard_deviation": 0.38, "sites": 6}, "notes_on_hse06": ["At 4 of the 6 sites a carrier lies mainly on the film's atoms beyond the defect's first neighbours at charge +1, in a trap that the film has anyway or that the defect made.", "At 1 of the 6 sites the spin changes on the atoms beside the I, and hardly on the I itself."]}, {"charges": "0/−1", "above_valence_edge_in_hse06_ev": {"mean": 2.86, "standard_deviation": 0.34, "sites": 6}, "below_conduction_edge_in_hse06_ev": {"mean": 1.35, "standard_deviation": 0.27, "sites": 6}, "above_valence_edge_by_site_in_hse06_ev": [2.74, 3.2, 3.09, 2.85, 3.02, 2.26], "above_valence_edge_where_all_carriers_are_on_or_beside_the_defect_in_hse06_ev": {"mean": 2.73, "standard_deviation": 0.47, "sites": 3}, "above_valence_edge_in_r2scan_ev": {"mean": 2.11, "standard_deviation": 0.43, "sites": 6}, "notes_on_hse06": ["At 3 of the 6 sites the spin changes on the atoms beside the I, and hardly on the I itself.", "At 3 of the 6 sites a carrier lies mainly on the film's atoms beyond the defect's first neighbours at charge −1, in a trap that the film has anyway or that the defect made."]}, {"charges": "+2/0", "above_valence_edge_in_hse06_ev": {"mean": 1.48, "standard_deviation": 0.45, "sites": 6}, "below_conduction_edge_in_hse06_ev": {"mean": 2.73, "standard_deviation": 0.4, "sites": 6}, "above_valence_edge_by_site_in_hse06_ev": [1.23, 1.91, 1.35, 1.95, 1.65, 0.78], "above_valence_edge_in_r2scan_ev": {"mean": 0.83, "standard_deviation": 0.45, "sites": 6}}], "vertical_levels": [{"from_charge": "+2", "to_charge": "+1", "above_valence_edge_in_hse06_ev": {"mean": 2.92, "standard_deviation": 0.22, "sites": 3}, "below_conduction_edge_in_hse06_ev": {"mean": 1.25, "standard_deviation": 0.39, "sites": 3}, "above_valence_edge_by_site_in_hse06_ev": [2.73, null, 3.17, null, null, 2.87], "notes_on_hse06": ["At 3 of the 6 sites there is no value, as a carrier lay away from the defect, the orbital nearest the gap wasn't the defect's, the changed state wasn't found on it, or a calculation failed. The mean leaves such sites out."]}, {"from_charge": "+1", "to_charge": "+2", "above_valence_edge_in_hse06_ev": {"mean": 0.13, "standard_deviation": 0.14, "sites": 2}, "below_conduction_edge_in_hse06_ev": {"mean": 4.02, "standard_deviation": 0.08, "sites": 2}, "above_valence_edge_by_site_in_hse06_ev": [null, null, 0.23, null, 0.03, null], "notes_on_hse06": ["At 4 of the 6 sites there is no value, as a carrier lay away from the defect, the orbital nearest the gap wasn't the defect's, the changed state wasn't found on it, or a calculation failed. The mean leaves such sites out."]}, {"from_charge": "+1", "to_charge": "0", "above_valence_edge_in_hse06_ev": {"mean": 2.66, "standard_deviation": 0.01, "sites": 2}, "below_conduction_edge_in_hse06_ev": {"mean": 1.48, "standard_deviation": 0.04, "sites": 2}, "above_valence_edge_by_site_in_hse06_ev": [null, null, 2.67, null, 2.65, null], "notes_on_hse06": ["At 4 of the 6 sites there is no value, as a carrier lay away from the defect, the orbital nearest the gap wasn't the defect's, the changed state wasn't found on it, or a calculation failed. The mean leaves such sites out."]}, {"from_charge": "0", "to_charge": "−1", "above_valence_edge_in_hse06_ev": {"mean": 4.08, "sites": 1}, "below_conduction_edge_in_hse06_ev": {"mean": 0.06, "sites": 1}, "above_valence_edge_by_site_in_hse06_ev": [null, null, null, 4.08, null, null], "notes_on_hse06": ["At 5 of the 6 sites there is no value, as a carrier lay away from the defect, the orbital nearest the gap wasn't the defect's, the changed state wasn't found on it, or a calculation failed. The mean leaves such sites out."]}, {"from_charge": "−1", "to_charge": "0", "above_valence_edge_in_hse06_ev": {"mean": 1.08, "standard_deviation": 0.42, "sites": 3}, "below_conduction_edge_in_hse06_ev": {"mean": 3.2, "standard_deviation": 0.12, "sites": 3}, "above_valence_edge_by_site_in_hse06_ev": [1.2, 1.42, null, null, null, 0.61], "notes_on_hse06": ["At 3 of the 6 sites there is no value, as a carrier lay away from the defect, the orbital nearest the gap wasn't the defect's, the changed state wasn't found on it, or a calculation failed. The mean leaves such sites out."]}], "u_by_charge_in_hse06_ev": {"+1": {"mean": -1.25, "standard_deviation": 0.65, "sites": 2}}, "states_in_hse06": [{"charge": "+2", "sites_where_it_is_the_lowest_of_the_charges_tried_somewhere_in_the_gap": 6, "sites_by_unpaired_electrons": {"0": 6}, "bonds_of_the_added_I": {"Si": {"mean_number": 2.2, "mean_length_angstrom": 2.5}, "N": {"mean_number": 0.2, "mean_length_angstrom": 2.54}}, "formation_energy_in_r2scan_ev": {"mean": 4.84, "standard_deviation": 1.26, "sites": 6}}, {"charge": "+1", "sites_by_where_its_carriers_lie": {"some trapped elsewhere in the film": 4, "on or beside the defect": 2}, "sites_where_it_is_the_lowest_of_the_charges_tried_somewhere_in_the_gap": 1, "sites_by_unpaired_electrons": {"1": 6}, "sites_by_element_with_most_spin": {"Si": 6}, "the_guests_spin_and_bonds_are_of": "the 2 of these sites with no carrier elsewhere", "spin_on_the_added_I_where_the_state_has_unpaired_electrons": {"mean": 0.15, "standard_deviation": 0.03, "sites": 2}, "bonds_of_the_added_I": {"Si": {"mean_number": 2.5, "mean_length_angstrom": 2.61}}, "formation_energy_in_r2scan_ev": {"mean": 5.86, "standard_deviation": 0.73, "sites": 6}}, {"charge": "0", "sites_by_where_its_carriers_lie": {"on or beside the defect": 6}, "sites_where_it_is_the_lowest_of_the_charges_tried_somewhere_in_the_gap": 6, "sites_by_unpaired_electrons": {"0": 6}, "bonds_of_the_added_I": {"Si": {"mean_number": 2.3, "mean_length_angstrom": 2.6}}, "formation_energy_in_r2scan_ev": {"mean": 6.5, "standard_deviation": 0.94, "sites": 6}}, {"charge": "−1", "sites_by_where_its_carriers_lie": {"on or beside the defect": 3, "some trapped elsewhere in the film": 3}, "sites_where_it_is_the_lowest_of_the_charges_tried_somewhere_in_the_gap": 6, "sites_by_unpaired_electrons": {"1": 6}, "sites_by_element_with_most_spin": {"Si": 6}, "the_guests_spin_and_bonds_are_of": "the 3 of these sites with no carrier elsewhere", "spin_on_the_added_I_where_the_state_has_unpaired_electrons": {"mean": 0.09, "standard_deviation": 0.02, "sites": 3}, "bonds_of_the_added_I": {"Si": {"mean_number": 2.7, "mean_length_angstrom": 2.69}}, "formation_energy_in_r2scan_ev": {"mean": 8.61, "standard_deviation": 0.97, "sites": 6}}], "film": {"cells": 6, "atoms_in_a_cell": {"N": 64, "Si": 48}, "atoms_of_all_its_cells_by_number_of_bonds_in_r2scan": {"N": {"2": 9, "3": 355, "4": 20}, "Si": {"4": 277, "5": 11}}, "density_in_r2scan_rvv10_g_per_cm3": 3.07, "static_dielectric_constant_in_r2scan": 8.51, "electronic_dielectric_constant_in_r2scan": 4.21, "gap_in_hse06_ev": 4.21, "gap_in_r2scan_ev": 3.29, "cells_found_to_trap_one_hole_stably_with_nothing_added_in_hse06": "6 of 6", "level_of_that_hole_above_valence_edge_in_hse06_ev": {"mean": 0.37, "standard_deviation": 0.08, "sites": 6}, "cells_found_to_trap_one_electron_stably_with_nothing_added_in_hse06": "6 of 6", "level_of_that_electron_above_valence_edge_in_hse06_ev": {"mean": 3.05, "standard_deviation": 0.23, "sites": 6}}, "notes_on_the_results": {"warnings": ["In Si₃N₄, in both HSE06 and r²SCAN, a longer search lowered a few sites of defects in place of N by 2 eV or more, as the network rebonded about them, so these formation energies are the least settled."]}, "run_times": ["a batch of r²SCAN relaxations in our DFT code, 143 runs (112 atoms): 10 to 746 s each on 16 vCPUs (AMD EPYC).", "a batch of HSE06 relaxations in our DFT code, 41 runs (2 to 112 atoms): 13 to 458 s each on 16 vCPUs (AMD EPYC).", "a batch of HSE06 single points in our DFT code, 6 runs (112 atoms): 27 to 149 s each on 16 vCPUs (AMD EPYC)."]}